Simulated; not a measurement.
{"formula": "ScTi2Zn3", "space_group": "P4/mmm", "property": "magnetic moments under pressure", "method": {"name": "r²SCAN, from cells of slightly less and more volume with the shape and atoms relaxed, at 0 K", "program": "dft", "known_error": "In our tests of r²SCAN on three strongly magnetic metals, the net moment's fall with pressure was within 12% of the measured one in two of them, but three times too small in YFe₂, and in 29 crystals whose d ln m/d ln V was 1 or more, another meta-GGA found no magnetic order in half, and typically differed by a factor of two in the rest."}, "notes": ["The remaining notes are on the crystal's structure and ground state.", "r²SCAN can give a metal moments that are too large, or that the real one lacks, and can choose the wrong order."], "caution": "The crystal's structure or ground state is in some doubt; see the notes after the results.", "values": {"log_moment_slope_with_log_volume": 1.7, "hydrostatic_bulk_modulus_GPa": 103}, "structure": {"cell": {"a": 3.223, "c": 9.448}, "sites": [["Sc", "1a", 0, 0, 0], ["Ti", "2g", 0, 0, 0.3422], ["Zn", "1d", 0.5, 0.5, 0.5], ["Zn", "2h", 0.5, 0.5, 0.1827]], "relaxed_in": "r²SCAN", "starting_structure": "a calculated one from the Alexandria database"}, "ground_state": {"method": "r²SCAN", "program": "dft", "energy_above_hull_meV_per_atom": 30, "magnetic_order": "antiferromagnetic"}, "notes_on_the_results": {"notes": ["With 2% less and more volume (steps of 0.02 in ln V), and the shape and atoms relaxed, in the same magnetic order, the pressure changes by +2.15 and −1.97 GPa, which is a bulk modulus of 103 GPa. Each 1% of volume changes a by 0.34% and c by 0.31%.", "The integral of the spin density's size, which is 0.35 μB per atom, changes by −3.34% when squeezed and by +3.44% when stretched, so d ln m/d ln V is 1.70.", "The remaining notes are on the crystal's structure and ground state.", "In its magnetic order, a distortion strains the crystal by up to 0.8%, which is averaged out in the structure that is given."]}, "run_times": {"this_property": ["r²SCAN relaxation in a fixed cell, 6 runs (12 atoms, 468 k-points, spin-polarised): from 13 s (2 steps) to 63 s (3 steps) on 16 vCPUs, summing to 2.5 min."]}}